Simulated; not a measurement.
{"formula": "Ta2MoIr", "space_group": "Fm-3m", "property": "relaxed structure and formation energy", "method": {"name": "r²SCAN", "program": "our DFT code", "known_error": "On alloys and other crystals with few anions or none in our tests, it missed measured formation enthalpies by 0.05 eV per atom and volumes by 1.5% on average. Its competing phases and elements may have used one too. Put on one zero, their energies agreed within 0.13 meV per atom in nine of ten, but about one magnetic run in fifty ended in another state."}, "notes": ["A learned potential took the relaxation's first steps, and DFT finished it. No distortion of lower symmetry was looked for, except any that an order of spins or orbitals brings, so the crystal may be unstable against one.", "The values with spin–orbit coupling rest on a further run, with no atom moved. All the others leave it out. In our tests on six compounds, our DFT code and VASP differed by 0.01 eV per atom on average in the coupling's effect on the formation energy.", "The hull is built from a list of measured and predicted phases of these elements, in the same method. Most of those were relaxed by a learned potential and then loosely by DFT, which in a few left the potential's cell as it was.", "In our tests the cohesive energies of 22 transition metals missed by 0.4 eV per atom on average, and a compound carries its elements' errors in proportion.", "The states at the Fermi level are averaged over about 0.1 eV.", "The formation energy is relative to bcc Ta, bcc Mo and fcc Ir.", "Our list of phases has no other structure of this formula, so none was compared.", "The relaxed crystal is itself among the listed phases, one from the Materials Project."], "values": {"formation_energy_eV_per_atom": -0.444, "energy_above_hull_meV_per_atom": 31, "cohesive_energy_eV_per_atom": 7.61, "band_gap_eV": 0.0, "states_at_fermi_level_per_eV_per_atom": 0.69, "unenhanced_sommerfeld_coefficient_mJ_per_K2_per_mol_of_atoms": 1.63, "density_g_per_cm3": 16.6, "volume_Å3_per_atom": 16.26, "magnetic_order": "none", "formation_energy_with_spin_orbit_eV_per_atom": -0.465, "band_gap_with_spin_orbit_eV": 0.0, "states_at_fermi_level_with_spin_orbit_per_eV_per_atom": 0.64, "dimensions_of_bonding": 3, "is_polar": false, "nearest_neighbours_Å": {"Ta–Ir": 2.76, "Ta–Mo": 2.76}, "neighbours": {"Ta": "4 Mo at 2.76 Å, 4 Ir at 2.76 Å and 6 Ta at 3.19 Å", "Mo": "8 Ta at 2.76 Å and 6 Ir at 3.19 Å", "Ir": "8 Ta at 2.76 Å and 6 Mo at 3.19 Å"}, "lowest_mixture_of_other_formulas": [{"formula": "Ta3Mo2Ir", "space_group": "Cmmm", "share_of_atoms": 0.75, "formation_energy_eV_per_atom": -0.417, "structure_is_by_analogy": true}, {"formula": "TaIr", "space_group": "Cmcm", "share_of_atoms": 0.25, "formation_energy_eV_per_atom": -0.652, "structure_is_by_analogy": true}], "energy_above_that_mixture_meV_per_atom": 31}, "structure": {"cell": {"a": 6.383}, "sites": [["Ta", "8c", 0.25, 0.25, 0.25], ["Mo", "4a", 0, 0, 0], ["Ir", "4b", 0.5, 0.5, 0.5]], "relaxed_in": "r²SCAN", "before_relaxation": {"source": "a calculated one from the Materials Project", "space_group": "Fm-3m", "cell": {"a": 6.393}, "sites": [["Ta", "8c", 0.25, 0.25, 0.25], ["Mo", "4a", 0, 0, 0], ["Ir", "4b", 0.5, 0.5, 0.5]]}}, "notes_on_the_results": {"notes": ["The TaIr in the mixture lies 11 meV per atom below a measured form, which is in space group Pmma (COD 1523600).", "No lower state came from starting with parallel or opposed spins."]}, "run_times": {"relaxation_and_ground_state": ["The learned potential PET-MAD, first guess at the structure, which DFT may not use (4 atoms): 15 s on 4 vCPUs (AMD EPYC).", "Our DFT code, r²SCAN single point, 7 runs: from 3 s (4 atoms, 8×8×8 k-mesh, light settings) to 10 s (8 atoms, 256 k-points, spin-polarised, light settings) on 4 vCPUs, summing to 38 s.", "Our DFT code, r²SCAN relaxation, 2 runs (4 atoms): 5 s (8×8×8 k-mesh, 5 steps) and 8 s (15×15×15 k-mesh, 4 steps) on 4 vCPUs.", "Our DFT code, r²SCAN single point with band energies (4 atoms, 9×9×9 k-mesh, bands at 132 k-points): 5 s on 4 vCPUs (Intel Xeon 6975P-C).", "Our DFT code, r²SCAN single point with density of states (4 atoms, 13×13×13 k-mesh): 4 s on 4 vCPUs (Intel Xeon 6975P-C).", "Our DFT code, r²SCAN+SOC single point with density of states (4 atoms, 13×13×13 k-mesh): 11 s on 4 vCPUs (Intel Xeon 6975P-C).", "Together these used 5.7 vCPU-minutes."]}}